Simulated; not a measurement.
{"formula": "V3Se4", "space_group": "C2/m", "property": "band gap", "method": {"name": "HSE06, without phonons or spin–orbit coupling", "program": "dft", "known_error": "In our tests on 44 magnetic insulators of 3d metals, HSE06 missed the measured gap, mostly an edge of absorption, by 0.7 eV on average, and was usually too wide."}, "notes": ["Whether the gap is direct is judged in the zone of the magnetic cell, which is twice as large as the crystal's primitive cell and folds its bands.", "HSE06 can open a false gap in a magnetic chalcogenide, pnictide or intermetallic compound of V, Cr, Fe, Co or Ni that is really a metal, or make a real gap far too wide: in one of our tests three times the measured one.", "The remaining notes are on the crystal's structure and ground state.", "r²SCAN can give a metal moments that are too large, or that the real one lacks, and can choose the wrong order.", "r²SCAN's large moments on V made several metals' volumes over 5% too large in our tests."], "caution": "Some of these results are doubtful; see the notes after them.", "structure": {"cell": {"a": 13.622, "b": 3.601, "c": 6.352, "beta": 119.38}, "sites": [["V", "2a", 0, 0, 0], ["V", "4i", 0.2569, 0, 0.2226], ["Se", "4i", 0.1147, 0, 0.7815], ["Se", "4i", 0.3647, 0, 0.7036]], "relaxed_in": "r²SCAN", "starting_structure": "a calculated one from the Alexandria database"}, "values": {"band_gap_eV": 0.48, "gap_type": "indirect", "least_direct_gap_eV": 0.53}, "ground_state": {"method": "r²SCAN", "program": "dft", "energy_above_hull_meV_per_atom": 0, "band_gap_eV": 0.0, "magnetic_order": "antiferromagnetic"}, "notes_on_the_results": {"notes": ["HSE06's state is the lower of two that were found with the d or f orbitals filled differently, by 1 meV per atom.", "The remaining notes are on the crystal's structure and ground state.", "The crystal's relaxation moved far from the starting structure.", "In its magnetic order, a distortion strains the crystal by up to 1.1% and shifts atoms by up to 0.04 Å, which is averaged out in the structure that is given.", "The ground state's bands, in r²SCAN, touch or overlap only slightly, and that functional can close a real gap."]}, "run_times": {"this_property": ["HSE06 single point with band energies, 5 runs (14 atoms, 64 k-points, spin-polarised): from 58 s (bands at 3 k-points) to 75 s (bands at 15 k-points) on 32 vCPUs (AMD EPYC), summing to 5.7 min.", "PBEsol+U single point, 3 runs (14 atoms, 12 k-points, spin-polarised): 7 to 10 s each on 4 vCPUs (AMD EPYC), summing to 26 s.", "PBEsol+U search for the lowest filling of the orbitals (14 atoms, 12 k-points, spin-polarised, light settings): 39 s on 4 vCPUs (AMD EPYC).", "PBEsol+U single point, 2 runs (14 atoms, 12 k-points, spin-polarised): 16 to 17 s each on 4 vCPUs (AMD EPYC).", "Together these used 3.1 vCPU-hours."]}}